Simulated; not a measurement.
{"step": "Al–O + H₂O → Al–OH + H–O", "site": "one of the stack's own Al–O bonds", "place": "1.8 Å into the amorphous Al₂O₃ from interface 1, the upper (001) face of Si under Al₂O₃", "stack": "Al₂O₃ on Si(001)", "series": ["the reactions of one bond (at Al202–O112, one of the stack's own Al–O bonds) in a stack of Al₂O₃ on Si(001), by the reagent", "the step X–Y + H₂O → X–OH + H–Y (X and Y are the bond's own atoms), at the bonds of one interface in a stack of Al₂O₃ on Si(001), at interface 1, the upper (001) face of Si under Al₂O₃"], "model": "The clean cell has 255 atoms and is 10.9 × 10.9 Å in the plane. It repeats 17 Å of Si and 15 Å of amorphous Al₂O₃, with no vacuum. The cell is a periodic stack of 17 Å of Si(001), at its own r²SCAN lattice in the plane, and 15 Å of amorphous Al₂O₃, of about 3.2 g/cm³. The channel's two faces have 24 Si–O and 4 Si–H bonds, and 2 Si–Si between their own atoms. The film has just enough oxygen to close every shell. The learned potentials NEP89 and PET-MAD melted the film and cooled it over about 110 ps, with restraints that kept the faces' chosen bonds, the layers and a small dipole, and kept it from crystallising. It was chosen from several such quenches for a clean gap and a weak field in the channel, in r²SCAN. r²SCAN made and undid 12 defects in it, to let it settle, and relaxed its atoms and its period. A real interface has many local structures, and this is only one model. The disorder of so small a cell leaves a built-in field of about 0.7 V/nm in the film, in HSE06, which shifts its levels with depth.", "method": "Plane-wave PAW DFT in our DFT code, with waves that fade out about a cutoff of 510 eV and end at 561, the one k-point (¼, ¼, ¼) and 0.01 eV of Gaussian smearing. A model of springs sketched routes for this step, with its possible partners and the sides from which they meet. A learned potential followed those, and proposed 3 routes. The meta-GGA r²SCAN took a single point at each one's top, and relaxed the ends of the lowest 2, with all atoms free in a fixed lattice. It ran a climbing-image nudged elastic band of five inner images on 2 of them, and the one with about the lowest top is given, with a preference for the named bonds and for low ends. The screened hybrid HSE06 then relaxed that route's ends and band again. The values in the double range-separated hybrid HISS are single points on HSE06's structures. The values in r²SCAN+rVV10 and the GGA RPBE are single points on r²SCAN's structures. The periodic images of each stage's fitted dipole are removed by this study's own model of layered dielectrics. Every functional's start, top and end were solved with a search for lower electronic states. This is one step at one site of one model, and another mechanism can be lower. The energies have no vibrations, tunnelling or temperature.", "known_errors": "Against 10 measured activation energies of H₂'s reaction with dangling bonds and of the H's loss, with zero-point terms, HSE06 was 0.35 eV off on average (16% of their size). That missed our marks, but beat predicting no change between like cases. The others' mean misses were: HISS 0.36 eV (17%), r²SCAN 0.39 eV (18%). At the Si and Ge of a channel, its barriers counted from H₂ in the gas were on average 0.33 eV too low (21%), and its energies to free an H atom 0.48 eV too high (18%). Some of the measured barriers count from H₂ dissolved in the oxide, which could move that first error by 0.1 eV (6%) either way. Those are all in Si, SiGe, SiC or SiO₂, and no other material's, passivant's or step's energy was checked. In 162 cases drawn at random, a wider search from another seed found a top over 0.1 eV lower in r²SCAN for 11, by up to 1.05 eV (65% of its barrier). In 124 cases, VASP's r²SCAN barrier on the same structures differed by 0.01 eV on average (0.9%).", "notes": ["In HSE06 and r²SCAN the program warned that an end may lie above its minimum, which would make the barrier from it too low.", "In HSE06 the path passes a well of at least 0.70 eV, so it is more than one step, and only one of its tops was climbed.", "In HSE06 the path dips at least 0.56 eV under its start on that side of the top, so the barrier from that dip is higher.", "In r²SCAN the path passes a well of at least 0.69 eV, so it is more than one step, and only one of its tops was climbed.", "In r²SCAN the path dips at least 0.39 eV under its start on that side of the top, so the barrier from that dip is higher."], "conventions": "The reaction energy is the end's less the start's. Each is this route's own local minimum, with the reactants or the products side by side, and their lowest form can lie well under it. Atoms keep their numbers in the clean stack, but for added ones and the site's own H, which follow those, and z runs across the layers. Each near atom is given in one periodic image, so a bond may cross the cell's edge. An IAO charge is an atom's charge in our DFT code's intrinsic atomic orbitals.", "bonds_in_HSE06": {"broken": ["O112–Al199", "O112–Al202", "Al132–O186", "Al161–O233", "Al219–O256", "O256–H258"], "formed": ["O112–H258", "Al199–O256", "Al202–O256"]}, "barrier_eV": {"HSE06": 0.34, "HISS": 0.25, "r²SCAN": 0.44, "r²SCAN+rVV10": 0.52, "RPBE": 0.46}, "reverse_barrier_eV": {"HSE06": 0.82, "HISS": 0.82, "r²SCAN": 0.88, "r²SCAN+rVV10": 0.91, "RPBE": 0.81}, "reaction_energy_eV": {"HSE06": -0.48, "HISS": -0.57, "r²SCAN": -0.43, "r²SCAN+rVV10": -0.39, "RPBE": -0.35}, "eV over the neutral site alone and H₂O in the gas": {"start": {"HSE06": 0.2, "HISS": 0.12, "r²SCAN": -0.08, "r²SCAN+rVV10": -0.34, "RPBE": 0.77}, "top": {"HSE06": 0.54, "HISS": 0.38, "r²SCAN": 0.36, "r²SCAN+rVV10": 0.19, "RPBE": 1.23}, "end": {"HSE06": -0.28, "HISS": -0.44, "r²SCAN": -0.52, "r²SCAN+rVV10": -0.72, "RPBE": 0.41}}, "agreement_of_the_functionals": {"spread_of_the_barrier": "0.27 eV, or 79% of HSE06's barrier", "all_give_the_reaction_energy_one_sign": true}, "paths": {"HSE06": {"distance_along_it_angstrom": [0.0, 3.21, 6.31, 8.88, 11.37, 13.08, 15.5], "uncorrected_energy_eV": [0.0, 0.14, -0.26, -0.56, 0.35, 0.22, -0.49], "lengths_angstrom": {"O112–Al199": [1.86, 2.12, 3.48, 3.25, 3.3, 3.35, 3.56], "O112–Al202": [2.01, 1.87, 1.78, 1.75, 1.82, 1.94, 2.8], "O112–H258": [3.04, 2.78, 2.65, 1.73, 1.39, 1.04, 0.99], "Al132–O186": [2.07, 2.53, 2.6, 2.72, 2.68, 2.66, 2.53], "Al161–O233": [2.21, 2.95, 3.26, 3.2, 2.92, 2.75, 2.7], "Al199–O256": [3.12, 1.91, 1.74, 1.78, 1.81, 1.79, 1.78], "Al202–O256": [3.44, 3.28, 1.93, 3.32, 2.77, 2.98, 1.94], "Al219–O256": [2.01, 2.07, 3.65, 4.08, 3.55, 4.02, 3.96], "O256–H258": [0.98, 0.97, 0.96, 0.97, 1.04, 1.38, 2.82]}}, "r²SCAN": {"distance_along_it_angstrom": [0.0, 2.19, 5.82, 8.31, 10.57, 12.48, 14.53], "uncorrected_energy_eV": [0.0, 0.3, -0.16, -0.39, 0.45, 0.32, -0.44], "lengths_angstrom": {"O112–Al199": [1.86, 1.93, 3.47, 3.37, 3.25, 3.44, 3.57], "O112–Al202": [2.02, 1.97, 1.81, 1.75, 1.83, 2.02, 2.78], "O112–H258": [3.02, 2.67, 2.91, 1.66, 1.45, 1.01, 0.99], "Al132–O186": [2.09, 2.53, 2.62, 2.71, 2.7, 2.67, 2.56], "Al161–O233": [2.2, 2.61, 3.23, 3.16, 2.89, 2.73, 2.68], "Al199–O256": [3.12, 2.25, 1.75, 1.77, 1.8, 1.76, 1.78], "Al202–O256": [3.41, 3.24, 1.94, 3.11, 2.78, 2.67, 1.95], "Al219–O256": [2.01, 2.13, 3.71, 4.0, 3.47, 3.96, 3.97], "O256–H258": [0.99, 0.97, 0.96, 0.98, 1.03, 1.48, 2.81]}}}, "hydrogen's_vibrations_in_r²SCAN": {"moving_atoms_with_all_others_held": ["H258"], "harmonic_modes_per_cm": {"start": [893, 1272, 3107], "top": [1001, 1339, 2536], "end": [697, 1110, 2965]}, "note": "The top's unstable mode needs atoms that are held here, so it isn't among these, and the top's zero-point term keeps a mode too many.", "zero_point_energy_to_add_eV": {"barrier": {"H": -0.025, "D": -0.017}, "reverse_barrier": {"H": 0.006, "D": 0.005}, "reaction_energy": {"H": -0.031, "D": -0.022}}}, "rates": {"about": "Estimates as (kT/h) exp(−barrier/kT), with any zero-point term above, and with no entropy or tunnelling. They are for atoms that already lie as at that end, so the supply of a reactant isn't in them. A barrier under 0.15 eV has none, nor has a path with no top between its ends, or an end that is held or that lies over a dip. The isotope ratio is from the harmonic partition functions of the modes above. An error of 0.1 eV is a factor of 18 at 125 °C, and of 6 at 400 °C.", "reverse at 125 °C": {"log10_per_second": {"HSE06": 2.5, "HISS": 2.5, "r²SCAN": 1.7, "r²SCAN+rVV10": 1.3, "RPBE": 2.6}, "spread_in_decades": 1.3, "rate_over_that_with_D_for_every_moving_H": 1.0}, "reverse at 400 °C": {"log10_per_second": {"HSE06": 7.0, "HISS": 7.0, "r²SCAN": 6.5, "r²SCAN+rVV10": 6.3, "RPBE": 7.0}, "spread_in_decades": 0.7, "rate_over_that_with_D_for_every_moving_H": 1.0}}, "electrons_in_HSE06": {"gap of Si, eV": 1.13, "start": {"iao_charges": {"O256": -0.67, "H257": 0.4, "H258": 0.38, "O112": -0.85, "Al202": 1.31}}, "top": {"iao_charges": {"O256": -0.72, "H257": 0.4, "H258": 0.38, "O112": -0.87, "Al202": 1.32}}, "end": {"iao_charges": {"O256": -0.79, "H257": 0.41, "H258": 0.38, "O112": -0.83, "Al202": 1.32}}}, "ends_in_HSE06": {"start": [{"atom": "O256", "bonds_angstrom": {"H257": 0.961, "H258": 0.984, "Al219": 2.008}, "bond_angles_degrees": [99.1, 109.5, 111.0]}, {"atom": "H257", "bonds_angstrom": {"O256": 0.961}}, {"atom": "H258", "bonds_angstrom": {"O256": 0.984}}, {"atom": "O112", "bonds_angstrom": {"Si101": 1.676, "Al199": 1.857, "Al202": 2.015}, "bond_angles_degrees": [94.4, 97.3, 166.5]}, {"atom": "Al202", "bonds_angstrom": {"O183": 1.73, "O245": 1.786, "O234": 1.855, "O107": 1.992, "O112": 2.015}}], "end": [{"atom": "O256", "bonds_angstrom": {"H257": 0.962, "Al199": 1.78, "Al202": 1.942}, "bond_angles_degrees": [105.6, 106.7, 109.7]}, {"atom": "H257", "bonds_angstrom": {"O256": 0.962}}, {"atom": "H258", "bonds_angstrom": {"O112": 0.989}}, {"atom": "O112", "bonds_angstrom": {"H258": 0.989, "Si101": 1.618}, "bond_angles_degrees": [120.8]}, {"atom": "Al202", "bonds_angstrom": {"O183": 1.757, "O234": 1.829, "O245": 1.842, "O256": 1.942, "O107": 1.998}}]}, "near_atoms_in_HSE06_angstrom": {"start": {"H258": [-1.38, 2.14, -0.21], "O256": [-0.54, 2.34, 0.25], "O112": [0.35, -0.33, 0.08], "H257": [0.03, 2.89, -0.3], "Al202": [2.15, 0.26, 0.78], "Al199": [-0.45, -0.38, 1.76], "Si101": [0.71, -0.21, -1.55], "O183": [1.72, 1.66, 1.7], "O235": [-0.61, -2.08, 2.05], "O107": [2.05, 0.77, -1.14], "O234": [2.05, -1.33, 1.73], "O111": [-1.29, -2.81, -0.86], "O230": [-2.0, 0.46, 1.82], "O109": [-2.82, 1.72, -0.51], "O166": [0.35, 0.11, 3.28], "Al127": [-3.33, 0.23, 0.64], "Al137": [-1.13, -3.23, 0.8], "Si98": [-2.84, 1.63, -2.19], "O149": [-0.73, 2.41, 3.02], "O245": [3.9, -0.01, 0.94], "O225": [0.58, -3.85, 0.98], "Al161": [2.69, 3.2, 1.52], "O233": [0.72, 4.14, 1.23], "Si95": [1.86, -1.83, -2.95], "Al249": [3.77, -1.88, 1.3], "Si100": [-2.23, -3.38, -2.03], "Al219": [-0.88, 3.65, 1.74], "O113": [3.34, 2.75, -0.18], "H114": [-0.03, 4.78, -0.9], "O238": [-2.41, 4.04, 0.94], "Al153": [-3.9, 3.04, 0.61], "Si103": [0.79, 5.3, -2.02], "O186": [-3.36, 2.5, 3.69], "Al132": [-4.45, 1.18, 4.85]}, "top, those over 0.1 Å from the start": {"H258": [0.0, 0.0, 0.0], "O256": [-0.51, 0.66, 0.62], "O112": [1.07, -0.74, -0.48], "H257": [0.21, 1.35, 0.81], "Al202": [2.19, 0.04, 0.71], "Al199": [-0.88, -0.26, 2.13], "Si101": [1.2, -0.22, -2.04], "O183": [1.69, 1.63, 1.29], "O235": [-0.71, -1.96, 1.95], "O107": [2.26, 0.98, -1.67], "O234": [2.07, -1.38, 1.86], "O230": [-2.48, 0.41, 2.21], "O109": [-2.86, 1.8, -0.39], "O166": [0.25, 0.15, 3.39], "Al127": [-3.42, 0.29, 0.68], "Al137": [-1.23, -3.22, 0.8], "Si98": [-2.61, 1.66, -2.04], "O149": [-0.95, 2.38, 3.07], "O245": [3.92, -0.14, 0.91], "O225": [0.44, -3.92, 1.13], "Al161": [2.88, 2.99, 1.23], "O233": [0.2, 4.15, 1.19], "Si95": [2.24, -1.86, -3.29], "Al249": [3.75, -2.05, 1.33], "Si100": [-2.1, -3.37, -2.11], "Al219": [-1.21, 3.83, 2.06], "O113": [3.67, 2.73, -0.37], "H114": [0.28, 4.7, -0.94], "O238": [-2.69, 4.05, 1.18], "Al153": [-4.08, 3.06, 0.59], "Si103": [0.98, 5.32, -2.08], "O186": [-3.59, 2.85, 3.59], "Al132": [-4.79, 1.03, 5.14]}, "end, those over 0.1 Å from the start": {"H258": [-0.11, -2.03, -0.95], "O256": [0.02, 0.34, 0.58], "O112": [0.75, -1.55, -0.96], "H257": [-0.21, 1.27, 0.51], "Al202": [1.95, 0.28, 0.8], "Al199": [-0.68, -0.34, 2.07], "Si101": [1.05, -0.41, -2.07], "O235": [-0.7, -2.06, 2.08], "O234": [1.91, -1.35, 1.62], "O111": [-1.39, -2.87, -0.78], "O230": [-2.26, 0.42, 2.08], "O109": [-2.71, 1.69, -0.37], "O166": [0.29, 0.14, 3.43], "Al137": [-1.28, -3.26, 0.9], "Si98": [-2.62, 1.6, -2.04], "O149": [-0.87, 2.41, 3.03], "O245": [3.76, 0.02, 1.0], "O225": [0.42, -3.93, 1.07], "Al161": [2.81, 3.13, 1.53], "O233": [0.31, 4.11, 1.21], "Si95": [2.28, -1.85, -3.37], "Al249": [3.67, -1.84, 1.24], "Al219": [-1.14, 3.84, 2.02], "O113": [3.38, 2.66, -0.17], "H114": [0.23, 4.78, -0.86], "O238": [-2.57, 4.05, 1.06], "Si103": [0.95, 5.32, -2.03], "O186": [-3.51, 2.76, 3.59], "Al132": [-4.69, 1.08, 5.07]}}, "other_routes_in_r²SCAN": ["Its top lies 0.20 eV over the given one's."], "run_times": ["r²SCAN relaxation in our DFT code (255 atoms): 63 s on 16 vCPUs (AMD EPYC).", "r²SCAN single point with a search for lower states in our DFT code (255 atoms): 123 s on 16 vCPUs (AMD EPYC).", "sketches of the reaction's routes from a model of springs: 3 s on 2 vCPUs (Intel Xeon).", "searches for saddles and their ends with a learned potential, and not DFT (258 atoms): 96 s on one shared H100.", "r²SCAN single point in our DFT code, 3 runs (258 atoms): 51 to 92 s each on 16 vCPUs (AMD EPYC, Intel Xeon).", "r²SCAN relaxation of a reaction's end in our DFT code, 4 runs (258 atoms): 58 to 188 s each on 16 vCPUs (AMD EPYC, Intel Xeon).", "r²SCAN elastic band in our DFT code, 2 runs (258 atoms): 1,372 to 1,389 s each on 16 vCPUs (AMD EPYC, Intel Xeon).", "r²SCAN relaxation of a reaction's end in our DFT code, 2 runs (258 atoms): 10 to 13 s each on one H100.", "r²SCAN single point with a search for lower states in our DFT code, 3 runs (258 atoms): 11 s each on one H100.", "HSE06 relaxation in our DFT code (255 atoms): 289 s on 16 vCPUs (AMD EPYC).", "HSE06 single point with a search for lower states in our DFT code (255 atoms): 433 s on 32 vCPUs (AMD EPYC).", "HSE06 relaxation of a reaction's end in our DFT code, 2 runs (258 atoms): 15 to 16 s each on one H100.", "HSE06 elastic band in our DFT code (258 atoms): 149 s on one H100.", "HSE06 single point with a search for lower states in our DFT code, 3 runs (258 atoms): 33 to 36 s each on one H100.", "HISS single point with a search for lower states in our DFT code, 3 runs (258 atoms): 48 s each on one H100.", "HISS single point with a search for lower states in our DFT code (255 atoms): 512 s on 32 vCPUs (AMD EPYC).", "RPBE single point with a search for lower states in our DFT code, 3 runs (258 atoms): 10 s each on one H100.", "RPBE single point with a search for lower states in our DFT code (255 atoms): 220 s on 16 vCPUs (Intel Xeon).", "r²SCAN+rVV10 single point with a search for lower states in our DFT code, 3 runs (258 atoms): 11 s each on one H100.", "r²SCAN+rVV10 single point with a search for lower states in our DFT code (255 atoms): 202 s on 16 vCPUs (Intel Xeon).", "r²SCAN displacements of hydrogen in our DFT code, 3 runs (258 atoms): 204 to 212 s each on 16 vCPUs (AMD EPYC 9755, Intel Xeon 6975P-C)."]}